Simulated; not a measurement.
{"material": "amorphous BaO on Si", "family": "amorphous insulators on silicon, germanium and other cubic channels", "design": {"channel": "Si", "host": "Ba", "guest": null, "share": 0.3, "nitrogen": 0}, "what": "one periodic stack of amorphous BaO and Si(001), with two interfaces", "formula": "Ba49O65Si88", "method": "A stack is periodic, with two abrupt interfaces on Si(001), and has no native oxide, interlayer, hydrogen or fixed charge. The insulator has just enough extra anions to take the electrons of the faces' cut bonds. The insulator was melted and quenched between the faces by the learned potential PET-MAD, with every mass set to 25 u, under restraints that keep the channel whole, its back bonds free of anions, the anions apart and the film unpolarised. Then r²SCAN relaxed it for up to about eight steps at one k-point, with the channel's inner planes held, and lined up the two sides by the potentials at their atoms. The insulator's edges are medians over 6 cells of the glass alone, which PET-MAD quenched and r²SCAN relaxed. They are from PBE0 with 1/ε∞ of exact exchange, in one snapshot of PET-MAD's zero-point and 300 K vibrations. The channel's edges are HSE06's at r²SCAN's lattice, with the valence edge raised as spin–orbit coupling raises r²SCAN's. The code is our DFT code, but for the channel's lattice and spin–orbit shift and the glass's ε∞, which are VASP's.", "check_against_measurements": {"summary": "This method failed its check, against internal photoemission from one group on 12 channels and photoemission from seven groups on silicon. Between channels, a change in the insulator's conduction edge over the channel's valence edge was 0.68 eV off (root mean square), where 0.5 was allowed and predicting no change gives 0.70. A change of insulator was 0.69 eV off for electrons, against 0.64, and 0.87 for holes, against 0.92. Without silica, both were about twice as far off as predicting no change. Against internal photoemission, the conduction edges of insulators other than silica lay 0.5 eV too low on silicon, on average, and 0.5 eV too high on germanium. Barriers for holes were 0.7 eV too high on average, and Al₂O₃'s and HfO₂'s on silicon 0.9 to 2.3 eV too high. Nine of the alloy channels weren't compared, SiGe among them. The channel's gap, which the barrier for electrons subtracts, is unchecked, as are the density, the permittivity and the bonds.", "properties": {}}, "caveats": ["The potential feels no long-range field, and it sets where the ions near the interface end up, and so the interface's dipole. Melting eight pairs again in r²SCAN moved their mean barriers by up to 0.7 eV, and the standard errors leave that out.", "A stack has a gap if r²SCAN gives it over 0.3 eV at its one k-point. The others are averaged in, and the mean is unsound if they are the majority.", "By our own rule, a cell is partly crystallised if its cations' strongest Bragg peak is over half a perfect crystal's. Glassy ones have 0.15 to 0.4 of it, and some lie between.", "The hybrid's gaps of these glasses can miss those of real films by about 2 eV either way. Silica's is 9.9 eV against a measured 8.9 (Afanas'ev and Stesmans, 2000)."], "this_stack": {"electron_barrier_ev": null, "hole_barrier_ev": null, "r2scan_gap_at_one_k_point_ev": 0.076}, "mean_of_all_stacks": {"electron_barrier_ev": null, "hole_barrier_ev": null, "percent_with_a_gap": 40.0}, "partly_crystallised": false, "strongest_bragg_peak_of_the_cations": 0.309, "mean_atom_of_the_channel_faces": {"bonds_to_insulator_anions": 2.188, "bonds_to_insulator_cations": 0.0, "bonds_along_the_face": 0.0, "share_with_under_four_bonds": 0.0}, "largest_force_left_ev_angstrom": 0.291, "quench_ps": 14.4, "structure_from_learned_potential": {"lattice_angstrom": [[10.88, 0.0, 0.0], [0.0, 10.88, 0.0], [0.0, 0.0, 39.262]], "sites_fractional": [["Si", 0.9916, 0.9603, 0.3501], ["Si", 0.2656, 0.2658, 0.3468], ["Si", 0.0206, 0.5184, 0.3487], ["Si", 0.2434, 0.7016, 0.3552], ["Si", 0.5244, 0.022, 0.3455], ["Si", 0.7319, 0.2376, 0.3419], ["Si", 0.4328, 0.5003, 0.3607], ["Si", 0.7659, 0.7703, 0.3482], ["Si", 0.1284, 0.3795, 0.3126], ["Si", 0.3742, 0.124, 0.3119], ["Si", 0.1351, 0.8613, 0.3135], ["Si", 0.3823, 0.626, 0.3122], ["Si", 0.6137, 0.3854, 0.3133], ["Si", 0.886, 0.1179, 0.3142], ["Si", 0.6302, 0.8772, 0.312], ["Si", 0.8698, 0.6201, 0.3138], ["Si", 0.002, 0.2502, 0.2784], ["Si", 0.2467, 0.997, 0.2782], ["Si", 0.9994, 0.748, 0.2785], ["Si", 0.2532, 0.5027, 0.2772], ["Si", 0.5009, 0.253, 0.2775], ["Si", 0.7549, 0.003, 0.2774], ["Si", 0.504, 0.7526, 0.2776], ["Si", 0.7465, 0.497, 0.278], ["Si", 0.125, 0.125, 0.2425], ["Si", 0.375, 0.375, 0.2425], ["Si", 0.125, 0.625, 0.2425], ["Si", 0.375, 0.875, 0.2425], ["Si", 0.625, 0.125, 0.2425], ["Si", 0.875, 0.375, 0.2425], ["Si", 0.625, 0.625, 0.2425], ["Si", 0.875, 0.875, 0.2425], ["Si", 0.0, 0.0, 0.2078], ["Si", 0.25, 0.25, 0.2078], ["Si", 0.0, 0.5, 0.2078], ["Si", 0.25, 0.75, 0.2078], ["Si", 0.5, 0.0, 0.2078], ["Si", 0.75, 0.25, 0.2078], ["Si", 0.5, 0.5, 0.2078], ["Si", 0.75, 0.75, 0.2078], ["Si", 0.125, 0.375, 0.1732], ["Si", 0.375, 0.125, 0.1732], ["Si", 0.125, 0.875, 0.1732], ["Si", 0.375, 0.625, 0.1732], ["Si", 0.625, 0.375, 0.1732], ["Si", 0.875, 0.125, 0.1732], ["Si", 0.625, 0.875, 0.1732], ["Si", 0.875, 0.625, 0.1732], ["Si", 0.0, 0.25, 0.1386], ["Si", 0.25, 0.0, 0.1386], ["Si", 0.0, 0.75, 0.1386], ["Si", 0.25, 0.5, 0.1386], ["Si", 0.5, 0.25, 0.1386], ["Si", 0.75, 0.0, 0.1386], ["Si", 0.5, 0.75, 0.1386], ["Si", 0.75, 0.5, 0.1386], ["Si", 0.125, 0.125, 0.1039], ["Si", 0.375, 0.375, 0.1039], ["Si", 0.125, 0.625, 0.1039], ["Si", 0.375, 0.875, 0.1039], ["Si", 0.625, 0.125, 0.1039], ["Si", 0.875, 0.375, 0.1039], ["Si", 0.625, 0.625, 0.1039], ["Si", 0.875, 0.875, 0.1039], ["Si", 0.0019, 0.9973, 0.0706], ["Si", 0.2482, 0.25, 0.0695], ["Si", 0.9986, 0.503, 0.0689], ["Si", 0.2529, 0.7464, 0.0681], ["Si", 0.5001, 0.9984, 0.0695], ["Si", 0.7484, 0.2535, 0.0685], ["Si", 0.5015, 0.4999, 0.0688], ["Si", 0.7523, 0.7489, 0.0688], ["Si", 0.1224, 0.3762, 0.0344], ["Si", 0.3693, 0.1169, 0.0361], ["Si", 0.125, 0.8737, 0.0353], ["Si", 0.3795, 0.6221, 0.0323], ["Si", 0.6243, 0.3771, 0.0326], ["Si", 0.8748, 0.1217, 0.0373], ["Si", 0.6261, 0.8782, 0.0346], ["Si", 0.8766, 0.6258, 0.0339], ["Si", 0.0139, 0.2227, 0.0024], ["Si", 0.2258, 0.0167, 1.0], ["Si", 0.9802, 0.7744, 0.0004], ["Si", 0.2748, 0.4709, 0.999], ["Si", 0.4758, 0.2594, 0.0039], ["Si", 0.7719, 0.9847, 0.001], ["Si", 0.5297, 0.7321, 0.9999], ["Si", 0.6527, 0.4985, 0.9824], ["O", 0.9511, 0.2602, 0.9663], ["Ba", 0.0701, 0.3299, 0.6041], ["Ba", 0.8146, 0.0031, 0.7368], ["O", 0.3488, 0.8434, 0.7996], ["Ba", 0.4835, 0.1552, 0.5874], ["O", 0.8581, 0.4338, 0.6303], ["Ba", 0.6236, 0.6323, 0.9122], ["O", 0.6723, 0.3621, 0.454], ["O", 0.2057, 0.2213, 0.3826], ["O", 0.1168, 0.8165, 0.6387], ["O", 0.5191, 0.7146, 0.676], ["O", 0.7028, 0.7272, 0.3832], ["O", 0.5921, 0.3526, 0.7078], ["Ba", 0.5181, 0.3967, 0.495], ["Ba", 0.4824, 0.1992, 0.7455], ["O", 0.9021, 0.5154, 0.5467], ["O", 0.312, 0.5788, 0.3783], ["O", 0.5248, 0.2104, 0.9677], ["Ba", 0.4082, 0.3388, 0.9196], ["O", 0.1021, 0.6438, 0.3573], ["O", 0.5802, 0.3493, 0.7937], ["Ba", 0.1151, 0.527, 0.5146], ["O", 0.995, 0.4681, 0.3874], ["Ba", 0.5029, 0.0017, 0.9428], ["O", 0.2784, 0.2278, 0.7072], ["O", 0.2729, 0.9669, 0.9638], ["O", 0.219, 0.3468, 0.5474], ["O", 0.3364, 0.7627, 0.8805], ["Ba", 0.7982, 0.1196, 0.5542], ["Ba", 0.717, 0.4792, 0.5827], ["O", 0.8599, 0.1428, 0.8898], ["O", 0.0343, 0.881, 0.8147], ["Ba", 0.9292, 0.0852, 0.8273], ["O", 0.2264, 0.6145, 0.4644], ["O", 0.4089, 0.8946, 0.4591], ["O", 0.4992, 0.1295, 0.8893], ["O", 0.0386, 0.0025, 0.3875], ["Ba", 0.2688, 0.739, 0.941], ["O", 0.2201, 0.503, 0.627], ["Ba", 0.7872, 0.7791, 0.8106], ["O", 0.3915, 0.2477, 0.4637], ["O", 0.6304, 0.6509, 0.774], ["Ba", 0.5458, 0.2527, 0.4076], ["O", 0.8911, 0.1345, 0.687], ["Ba", 0.7223, 0.268, 0.6576], ["O", 0.5244, 0.5008, 0.3935], ["Ba", 0.2168, 0.1835, 0.5039], ["O", 0.4168, 0.6912, 0.5665], ["O", 0.2567, 0.7995, 0.3862], ["Ba", 0.3166, 0.7791, 0.5074], ["Ba", 0.7354, 0.6369, 0.667], ["Ba", 0.473, 0.796, 0.7425], ["Ba", 0.8626, 0.3905, 0.4882], ["Ba", 0.2436, 0.4146, 0.428], ["O", 0.5127, 0.3532, 0.6234], ["Ba", 0.481, 0.7567, 0.4096], ["O", 0.5325, 0.4776, 0.9593], ["Ba", 0.9187, 0.9753, 0.6399], ["O", 0.4804, 0.9871, 0.3837], ["Ba", 0.0019, 0.6498, 0.6009], ["O", 0.2204, 0.8757, 0.717], ["O", 0.7382, 0.039, 0.9639], ["O", 0.3567, 0.3466, 0.9939], ["Ba", 0.7324, 0.2585, 0.9339], ["Ba", 0.9936, 0.4984, 0.962], ["O", 0.9967, 0.1379, 0.7645], ["O", 0.7695, 0.2889, 0.3796], ["Ba", 0.244, 0.0353, 0.6685], ["Ba", 0.8702, 0.7458, 0.5176], ["O", 0.9058, 0.6069, 0.4671], ["Ba", 0.5937, 0.8406, 0.5774], ["Ba", 0.2679, 0.0118, 0.4097], ["Ba", 0.6396, 0.224, 0.8474], ["O", 0.629, 0.1298, 0.3528], ["O", 0.6338, 0.2781, 0.5412], ["Ba", 0.9661, 0.0312, 0.9342], ["O", 0.1177, 0.1193, 0.9902], ["O", 0.3732, 0.0199, 0.5367], ["Ba", 0.3926, 0.4092, 0.6753], ["O", 0.7675, 0.4857, 0.9561], ["O", 0.8592, 0.8198, 0.6912], ["Ba", 0.978, 0.2245, 0.4034], ["O", 0.0361, 0.7341, 0.9639], ["O", 0.5739, 0.0041, 0.7223], ["O", 0.7651, 0.7167, 0.6072], ["O", 0.7113, 0.9382, 0.5287], ["Ba", 0.7114, 0.4534, 0.7543], ["O", 0.2329, 0.5103, 0.961], ["O", 0.5677, 0.429, 0.88], ["Ba", 0.6001, 0.9366, 0.6635], ["Ba", 0.1932, 0.7325, 0.8326], ["Ba", 0.2035, 0.9397, 0.5794], ["Ba", 0.5346, 0.0409, 0.4904], ["Ba", 0.4898, 0.9067, 0.8485], ["O", 0.6992, 0.0689, 0.6096], ["Ba", 0.3755, 0.4685, 0.58], ["O", 0.7265, 0.9994, 0.8098], ["O", 0.4913, 0.7713, 0.9616], ["Ba", 0.3429, 0.7229, 0.6341], ["Ba", 0.0564, 0.6977, 0.4239], ["Ba", 0.072, 0.7305, 0.6969], ["O", 0.3767, 0.3576, 0.3619], ["Ba", 0.5114, 0.5547, 0.8257], ["O", 0.0845, 0.7628, 0.5437], ["O", 0.6378, 0.7253, 0.8546], ["O", 0.651, 0.6423, 0.9955], ["O", 0.407, 0.9595, 0.6255], ["Ba", 0.184, 0.9882, 0.7709], ["O", 0.8802, 0.8834, 0.9908], ["O", 0.0958, 0.1059, 0.6132], ["Ba", 0.0453, 0.2692, 0.7183], ["O", 0.0669, 0.305, 0.4649], ["O", 0.8804, 0.8618, 0.3588], ["Ba", 0.7599, 0.5145, 0.405]]}, "structure_after_r2scan": {"lattice_angstrom": [[10.88, 0.0, 0.0], [0.0, 10.88, 0.0], [0.0, 0.0, 39.262]], "sites_fractional": [["Si", 0.9879, 0.9627, 0.3497], ["Si", 0.2647, 0.2685, 0.3463], ["Si", 0.0175, 0.5216, 0.3478], ["Si", 0.2418, 0.6982, 0.3552], ["Si", 0.5202, 0.0252, 0.3451], ["Si", 0.7262, 0.2391, 0.3435], ["Si", 0.4265, 0.5039, 0.36], ["Si", 0.7635, 0.7722, 0.3471], ["Si", 0.1271, 0.3819, 0.3127], ["Si", 0.3706, 0.125, 0.3118], ["Si", 0.1298, 0.8666, 0.312], ["Si", 0.3818, 0.6289, 0.3111], ["Si", 0.6158, 0.3832, 0.3111], ["Si", 0.8824, 0.122, 0.3143], ["Si", 0.628, 0.8807, 0.312], ["Si", 0.8671, 0.6213, 0.3135], ["Si", 0.0021, 0.2513, 0.2785], ["Si", 0.2474, 0.9975, 0.2776], ["Si", 0.9975, 0.7469, 0.2781], ["Si", 0.2528, 0.5028, 0.2772], ["Si", 0.498, 0.2511, 0.2772], ["Si", 0.7542, 0.0037, 0.2774], ["Si", 0.5052, 0.7546, 0.2772], ["Si", 0.7474, 0.4988, 0.2773], ["Si", 0.125, 0.125, 0.2425], ["Si", 0.375, 0.375, 0.2425], ["Si", 0.125, 0.625, 0.2425], ["Si", 0.375, 0.875, 0.2425], ["Si", 0.625, 0.125, 0.2425], ["Si", 0.875, 0.375, 0.2425], ["Si", 0.625, 0.625, 0.2425], ["Si", 0.875, 0.875, 0.2425], ["Si", 0.0, 0.0, 0.2078], ["Si", 0.25, 0.25, 0.2078], ["Si", 0.0, 0.5, 0.2078], ["Si", 0.25, 0.75, 0.2078], ["Si", 0.5, 0.0, 0.2078], ["Si", 0.75, 0.25, 0.2078], ["Si", 0.5, 0.5, 0.2078], ["Si", 0.75, 0.75, 0.2078], ["Si", 0.125, 0.375, 0.1732], ["Si", 0.375, 0.125, 0.1732], ["Si", 0.125, 0.875, 0.1732], ["Si", 0.375, 0.625, 0.1732], ["Si", 0.625, 0.375, 0.1732], ["Si", 0.875, 0.125, 0.1732], ["Si", 0.625, 0.875, 0.1732], ["Si", 0.875, 0.625, 0.1732], ["Si", 0.0, 0.25, 0.1386], ["Si", 0.25, 0.0, 0.1386], ["Si", 0.0, 0.75, 0.1386], ["Si", 0.25, 0.5, 0.1386], ["Si", 0.5, 0.25, 0.1386], ["Si", 0.75, 0.0, 0.1386], ["Si", 0.5, 0.75, 0.1386], ["Si", 0.75, 0.5, 0.1386], ["Si", 0.125, 0.125, 0.1039], ["Si", 0.375, 0.375, 0.1039], ["Si", 0.125, 0.625, 0.1039], ["Si", 0.375, 0.875, 0.1039], ["Si", 0.625, 0.125, 0.1039], ["Si", 0.875, 0.375, 0.1039], ["Si", 0.625, 0.625, 0.1039], ["Si", 0.875, 0.875, 0.1039], ["Si", 0.0019, 0.9972, 0.0706], ["Si", 0.2496, 0.2482, 0.0695], ["Si", 0.9988, 0.5031, 0.0692], ["Si", 0.2532, 0.7459, 0.068], ["Si", 0.5003, 0.9974, 0.0696], ["Si", 0.7488, 0.2534, 0.0683], ["Si", 0.5013, 0.4999, 0.0685], ["Si", 0.7519, 0.7477, 0.0687], ["Si", 0.1216, 0.3732, 0.035], ["Si", 0.3707, 0.115, 0.0359], ["Si", 0.1242, 0.8722, 0.0353], ["Si", 0.3785, 0.621, 0.0315], ["Si", 0.624, 0.377, 0.0324], ["Si", 0.8737, 0.1201, 0.0371], ["Si", 0.6229, 0.8746, 0.0344], ["Si", 0.8699, 0.6174, 0.034], ["Si", 0.015, 0.22, 0.0024], ["Si", 0.2272, 0.014, 0.0005], ["Si", 0.9773, 0.7694, 0.0021], ["Si", 0.2728, 0.4664, 0.9994], ["Si", 0.4768, 0.258, 0.0038], ["Si", 0.7697, 0.9807, 0.0015], ["Si", 0.5287, 0.7294, 0.9981], ["Si", 0.6492, 0.4952, 0.9817], ["O", 0.9531, 0.2563, 0.9661], ["Ba", 0.0377, 0.3463, 0.6078], ["Ba", 0.776, 0.027, 0.7393], ["O", 0.3052, 0.8263, 0.7992], ["Ba", 0.4519, 0.1676, 0.5888], ["O", 0.8273, 0.4449, 0.6249], ["Ba", 0.6217, 0.6242, 0.9117], ["O", 0.6533, 0.3785, 0.4546], ["O", 0.2073, 0.2269, 0.3828], ["O", 0.0588, 0.8343, 0.6361], ["O", 0.4854, 0.7166, 0.6772], ["O", 0.7011, 0.731, 0.3825], ["O", 0.562, 0.3671, 0.7067], ["Ba", 0.5007, 0.4211, 0.498], ["Ba", 0.4412, 0.2129, 0.7448], ["O", 0.8537, 0.5411, 0.5407], ["O", 0.3018, 0.5734, 0.3774], ["O", 0.5265, 0.2108, 0.9672], ["Ba", 0.397, 0.3386, 0.9216], ["O", 0.0975, 0.6492, 0.3555], ["O", 0.5333, 0.3521, 0.7929], ["Ba", 0.0841, 0.5577, 0.5149], ["O", 0.9909, 0.4727, 0.3865], ["Ba", 0.502, 0.0007, 0.9431], ["O", 0.2512, 0.2427, 0.7], ["O", 0.2718, 0.9638, 0.9638], ["O", 0.1775, 0.3718, 0.5485], ["O", 0.2794, 0.748, 0.8789], ["Ba", 0.7735, 0.1322, 0.5586], ["Ba", 0.6736, 0.4943, 0.5801], ["O", 0.869, 0.1245, 0.8917], ["O", 0.993, 0.8686, 0.8127], ["Ba", 0.9178, 0.0865, 0.829], ["O", 0.2013, 0.6287, 0.4633], ["O", 0.4055, 0.905, 0.4578], ["O", 0.4733, 0.1203, 0.8876], ["O", 0.0365, 0.0019, 0.3872], ["Ba", 0.2587, 0.7328, 0.9426], ["O", 0.1787, 0.5409, 0.6247], ["Ba", 0.7435, 0.7983, 0.8126], ["O", 0.3718, 0.2711, 0.466], ["O", 0.5955, 0.6609, 0.7758], ["Ba", 0.5338, 0.2649, 0.4098], ["O", 0.8682, 0.1584, 0.6867], ["Ba", 0.6967, 0.2854, 0.6579], ["O", 0.5222, 0.5081, 0.3914], ["Ba", 0.1937, 0.2046, 0.506], ["O", 0.4401, 0.6657, 0.5477], ["O", 0.2569, 0.8007, 0.3847], ["Ba", 0.3064, 0.7909, 0.5043], ["Ba", 0.6958, 0.6448, 0.6669], ["Ba", 0.4414, 0.7964, 0.7443], ["Ba", 0.8445, 0.3994, 0.4872], ["Ba", 0.2218, 0.4248, 0.4295], ["O", 0.4785, 0.3735, 0.621], ["Ba", 0.482, 0.7649, 0.4089], ["O", 0.5255, 0.4807, 0.9592], ["Ba", 0.8746, 0.9923, 0.6403], ["O", 0.4741, 0.9865, 0.3827], ["Ba", 0.9584, 0.6623, 0.5997], ["O", 0.1964, 0.8652, 0.7075], ["O", 0.7374, 0.0334, 0.964], ["O", 0.3558, 0.3427, 0.9935], ["Ba", 0.7382, 0.2473, 0.933], ["Ba", 0.9865, 0.495, 0.9649], ["O", 0.9862, 0.1273, 0.7641], ["O", 0.7628, 0.2923, 0.3809], ["Ba", 0.1973, 0.0501, 0.6673], ["Ba", 0.8316, 0.757, 0.5142], ["O", 0.8873, 0.6177, 0.4631], ["Ba", 0.5548, 0.8456, 0.5766], ["Ba", 0.2651, 0.0145, 0.4094], ["Ba", 0.6041, 0.2219, 0.8445], ["O", 0.6229, 0.1335, 0.3539], ["O", 0.6025, 0.2788, 0.5409], ["Ba", 0.9746, 0.0165, 0.9368], ["O", 0.1206, 0.1182, 0.9905], ["O", 0.341, 0.0286, 0.5357], ["Ba", 0.3682, 0.4301, 0.676], ["O", 0.7619, 0.4744, 0.9549], ["O", 0.8035, 0.8407, 0.6899], ["Ba", 0.9744, 0.2272, 0.4019], ["O", 0.031, 0.7303, 0.9649], ["O", 0.5334, 0.0151, 0.7231], ["O", 0.72, 0.7248, 0.6066], ["O", 0.6846, 0.9537, 0.5306], ["Ba", 0.6742, 0.4633, 0.757], ["O", 0.2273, 0.5035, 0.9613], ["O", 0.5465, 0.4329, 0.8784], ["Ba", 0.5603, 0.9453, 0.6654], ["Ba", 0.1407, 0.71, 0.8313], ["Ba", 0.1613, 0.9486, 0.5787], ["Ba", 0.5126, 0.0633, 0.4933], ["Ba", 0.4233, 0.9002, 0.8528], ["O", 0.659, 0.0858, 0.6118], ["Ba", 0.3352, 0.4945, 0.5807], ["O", 0.7123, 0.0284, 0.8055], ["O", 0.4872, 0.7703, 0.9601], ["Ba", 0.2851, 0.7438, 0.6467], ["Ba", 0.0395, 0.7155, 0.4215], ["Ba", 0.0111, 0.7446, 0.6962], ["O", 0.3806, 0.3586, 0.359], ["Ba", 0.4711, 0.561, 0.8279], ["O", 0.052, 0.7733, 0.5422], ["O", 0.5925, 0.7402, 0.8569], ["O", 0.6513, 0.6426, 0.9924], ["O", 0.3616, 0.9618, 0.6243], ["Ba", 0.1423, 0.9553, 0.7683], ["O", 0.8764, 0.8775, 0.9919], ["O", 0.037, 0.1174, 0.6039], ["Ba", 0.0263, 0.279, 0.7227], ["O", 0.0446, 0.302, 0.4623], ["O", 0.8801, 0.8615, 0.3581], ["Ba", 0.7568, 0.5207, 0.4053]]}, "definitions": "The barrier for holes is the channel's valence edge less the insulator's, and that for electrons is the insulator's conduction edge less the channel's. By our own rule, the glass's valence edge passes over one filled level for every 20 anions, which in oxides usually puts it 0.2 to 0.7 eV under the highest, and with nitrogen can put it further. Its conduction edge passes over up to as many empty levels that are spread over fewer than ten atoms.", "notes_on_the_results": {"why_null": "Most of this design's stacks have no gap, so charge can cross their interfaces and pin the line-up. The mean barriers are left null, as are those of each stack with no gap."}, "run_times": ["r²SCAN and HSE06 on the channel's crystal in our DFT code (8 atoms): 26 s on 16 vCPUs (Intel Xeon).", "melt, quench and vibrations of the glass with PET-MAD, 6 runs (88 atoms): 935 to 1,506 s each on 4 vCPUs (AMD EPYC).", "r²SCAN relaxation of the glass in our DFT code, 6 runs (88 atoms): 201 to 2,735 s each on 16 vCPUs (AMD EPYC, Intel Xeon).", "levels of the glass in our DFT code, once with HSE06 and twice with dielectric-dependent PBE0, 6 runs (88 atoms): 299 to 526 s each on 16 vCPUs (AMD EPYC, Intel Xeon).", "melt and quench of the insulator on the channel with PET-MAD, 10 runs (202 atoms): 509 to 1,329 s each on 16 vCPUs (AMD EPYC, Intel Xeon).", "r²SCAN relaxation of the stack in our DFT code, 10 runs (202 atoms): 204 to 875 s each on 16 vCPUs (AMD EPYC, Intel Xeon)."]}